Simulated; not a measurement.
{"formula": "C9H12O4", "space_group": "P-1", "property": "band gap", "method": {"name": "HSE06, without phonons or spin–orbit coupling, but for the values that name the coupling", "program": "dft", "known_error": "In our tests on crystals of molecules or rare-gas atoms, HSE06's gap was 2 to 4.6 eV narrower than our G₀W₀'s and 3.8 narrower than one measured band gap, though 0.3 above one edge of absorption."}, "notes": ["Coordinates of k are in the reciprocal axes of the conventional cell."], "values": {"band_gap_eV": 4.67, "gap_type": "indirect", "valence_top_at": "Γ", "conduction_bottom_at": "zone-boundary point k = (0.5, 0.5, 0)", "least_direct_gap_eV": 4.74, "least_direct_gap_at": "Γ", "band_gap_with_spin_orbit_eV": 4.67}, "structure": {"cell": {"a": 6.421, "b": 6.846, "c": 10.689, "alpha": 75.34, "beta": 85.48, "gamma": 71.15}, "sites": [["C", "2i", 0.0326, 0.4143, 0.2242], ["C", "2i", 0.0526, 0.4164, 0.7018], ["C", "2i", 0.0661, 0.7631, 0.7373], ["C", "2i", 0.1783, 0.4263, 0.1291], ["C", "2i", 0.3057, 0.3265, 0.7066], ["C", "2i", 0.3166, 0.671, 0.7492], ["C", "2i", 0.3883, 0.1845, 0.6122], ["C", "2i", 0.3899, 0.1858, 0.8398], ["C", "2i", 0.4076, 0.5088, 0.6678], ["H", "2i", -0.0193, 0.2882, 0.7364], ["H", "2i", 0.0004, 0.878, 0.7965], ["H", "2i", 0.0072, 0.4873, 0.5999], ["H", "2i", 0.0245, 0.8479, 0.6361], ["H", "2i", 0.2422, 0.5596, 0.1011], ["H", "2i", 0.2374, 0.3017, 0.0773], ["H", "2i", 0.3462, 0.9605, 0.9753], ["H", "2i", 0.3631, 0.5967, 0.8505], ["H", "2i", 0.3933, 0.7961, 0.7182], ["H", "2i", 0.365, 0.5875, 0.5662], ["H", "2i", 0.3541, 0.0201, 0.4349], ["H", "2i", 0.4135, 0.5565, 0.3242], ["O", "2i", 0.2704, 0.1765, 0.53], ["O", "2i", 0.2776, 0.0556, 0.8901], ["O", "2i", 0.4017, 0.9239, 0.3731], ["O", "2i", 0.4495, 0.808, 0.1082]], "relaxed_in": "r²SCAN+rVV10", "starting_structure": "a measured one from the Crystallography Open Database"}, "ground_state": {"method": "r²SCAN+rVV10", "program": "dft", "energy_above_hull_meV_per_atom": 150, "band_gap_eV": 3.71, "magnetic_order": "none"}, "notes_on_the_results": {"notes": ["Spin–orbit coupling doesn't change the gap in r²SCAN on this structure, and so is taken not to change HSE06's.", "The remaining notes are on the crystal's structure and ground state.", "Its volume ends 9% smaller than in the measured structure from which it began. The calculation leaves out thermal and zero-point expansion."]}, "run_times": {"this_property": ["HSE06 single point with band energies (50 atoms, 18 k-points, bands at 6 k-points): 23 s on 16 vCPUs (AMD EPYC).", "r²SCAN single point, 2 runs (50 atoms): 6 s (24 k-points) and 14 s (90 k-points) on 16 vCPUs (AMD EPYC).", "r²SCAN single point with band energies, 3 runs (50 atoms, 24 k-points): from 9 s (bands at 29 k-points) to 18 s (bands at 114 k-points) on 16 vCPUs (AMD EPYC), summing to 38 s.", "r²SCAN+SOC single point with band energies (50 atoms, 24 k-points, with a search for the band edges over many further k-points): 23 s on 16 vCPUs (AMD EPYC).", "Together these used 28 vCPU-minutes.", "Of these, the runs added for a study of the band edges with spin–orbit coupling (methods run: r²SCAN, r²SCAN+SOC) used 22 vCPU-minutes.", "A calculation may also rest on runs that weren't added for it."]}}